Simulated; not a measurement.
{"formula": "CaY3In4", "space_group": "R-3m", "property": "optical response and colour of a metal", "method": {"name": "r²SCAN", "program": "dft", "known_error": "In our tests on 21 metals, its reflectance near 633 nm missed the measured one by 4 percentage points in the median, but by 19 to 28 in copper, TiN and AuAl₂, and in an earlier test by 38 in VN."}, "notes": ["The spectrum is that of independent particles, without local fields or spin–orbit coupling. The free electrons' damping isn't calculated, but taken as 0.1 eV. The transitions between bands are smeared by 0.1 eV, and their lifetimes, which would smooth peaks and dips, are left out.", "A reflectance is a flat surface's at normal incidence, and the colour is that of its mirror reflection in daylight. They and ε are means over polarisations. The film is free-standing and has that mean ε, and the sunlight is AM1.5G. The sphere is far smaller than the wavelength, and a value for a range is a mean over photon energy.", "The lowest plasmon is taken as the first energy at which ε₁ rises through zero with an ε₂ under 2, or under 5 if that zero is sharp. The strongest peak of energy loss can lie far higher. Over 8 eV ε₁ often grazes zero, so the plasmon can be many eV wide, and another zero could have counted. Its energy hasn't been tested against measurement."], "values": {"unscreened_plasma_energy_of_free_electrons_eV": 3.6, "polarisation_of_plasmon_and_onset": "none, as they are those of the mean ε", "lowest_plasmon_eV": 12.18, "interband_onset_eV": null, "reflectance_percent": {"450 nm": 65, "550 nm": 61, "633 nm": 58, "650 nm": 58}, "permittivity_at_633_nm": {"ε1": -0.3, "ε2": 26}, "interband_ε2": {"0.5 eV": 22, "0.75 eV": 19, "1 eV": 34, "1.25 eV": 31, "1.5 eV": 29, "2 eV": 26, "3 eV": 10, "5 eV": 5.8}, "plasmonic_quality_−ε1/ε2_at_633_nm": 0.01, "colour_CIELAB": {"L*": 82, "a*": -1, "b*": -3, "C*": 4}, "sunlight_absorbed_by_an_opaque_piece_percent": 40, "daylight_through_a_10_nm_film_percent": 17, "width_of_hyperbolic_range_eV": 0.0, "absorption_of_a_small_sphere_in_water_um2_per_um3": {"400 to 700 nm": 14, "700 to 1350 nm": 4.5}, "mean_interband_ε2_from_800_to_2500_nm": 27}, "structure": {"cell": {"a": 5.331, "c": 26.16}, "sites": [["Ca", "3a", 0, 0, 0], ["Y", "3b", 0, 0, 0.5], ["Y", "6c", 0, 0, 0.2517], ["In", "6c", 0, 0, 0.1259], ["In", "6c", 0, 0, 0.376]], "relaxed_in": "r²SCAN", "starting_structure": "a calculated one from the Alexandria database"}, "ground_state": {"method": "r²SCAN", "program": "dft", "energy_above_hull_meV_per_atom": 19, "magnetic_order": "none"}, "notes_on_the_results": {"notes": ["The free electrons' plasma energy is 3.60 eV (3.6 across c and 3.7 along c). The mean ε₁ first rises through zero at 0.68 eV, but with an ε₂ of 21 that is too damped to count as a plasmon. The lowest zero that is sharp, or has little loss, is the plasmon at 12.18 eV.", "Up to 8 eV, the mean ε₂ of the transitions between bands has local peaks of 33 at 1.1 eV and 6.6 at 5.7 eV. It is already over 1 at 0.3 eV, the lowest energy that is looked at, so no onset is given. A clear window, in which it stays under 1 just above the plasmon, is looked for only where the plasmon lies under 5 eV.", "The absorption of a small sphere of it in water has no strong, clear peak between 0.5 and 5 eV, but rises to 82 μm² per μm³ by 5 eV. The sphere's plasmon needs ε₁ near −3.5 and a small ε₂.", "From 1.60 eV to 1.73 eV, ε₁ is negative for one polarisation and positive for another, and that is the widest of several such stretches. But to count as hyperbolic it has to be larger in size than ε₂ in both, and no such range is 0.05 eV wide. Within that stretch it comes nearest at 1.64 eV, where ε is 3.6 + 27i across c and −0.41 + 28i along c."]}, "run_times": {"this_property": ["r²SCAN single point with independent-particle optics (8 atoms, 256 k-points, 129 bands, k·p interpolation between the k-points): 94 s on 4 vCPUs (AMD EPYC)."]}}